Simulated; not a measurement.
{"formula": "MgWO4", "space_group": "P2/c", "property": "relaxed structure and ground state", "method": {"name": "PBE+U (U = 6.2 eV on W)", "program": "dft", "in_general": "The crystal is relaxed with density functional theory in a plane-wave PAW code, using PBE+U, with spin. That is PBE, a GGA functional, with Dudarev's U of 2.4 eV on V, 2.8 eV on Cr, 3.9 eV on Mn, 3.5 eV on Fe, 3.32 eV on Co, 6.2 eV on Ni, 4.38 eV on Mo and 6.2 eV on W. DFT starts from a learned potential's guess (PET-MAD or PET-OMat) where that lies near the starting structure, and from the starting structure too where the guess goes far. A few collinear magnetic orders are tried wherever a moment survives, and the relaxation keeps the starting symmetry unless such an order, or an order of the orbitals, lowers it. All this is at 0 K, for perfectly ordered crystals, without zero-point energy, spin–orbit coupling or long-range dispersion forces. Each U acts on the metal's d orbitals, made orthogonal to its neighbours' orbitals. The values are those that Wang et al. use (2021, Sci. Rep. 11, 15496), but we refitted V's, Cr's and Fe's to measured enthalpies, since theirs act on other orbitals and are too strong on these. With a U the d electrons can settle in several states, so the DFT code searches for the lowest within the cell. Where its orbitals have less symmetry than the crystal, the atoms are free to follow.", "caveats": ["The reference energies of O₂, F₂, Cl₂ and each metal with a U, and most values of U, were fitted to measured formation enthalpies, which may have included this crystal's."]}, "structure": {"cell": {"a": 4.739, "b": 5.743, "c": 4.986, "beta": 90.81}, "sites": [["Mg", "2e", 0, 0.1707, 0.25], ["W", "2f", 0.5, 0.6806, 0.25], ["O", "4g", 0.2426, 0.1248, 0.6004], ["O", "4g", 0.2859, 0.3921, 0.0638]], "relaxed_in": "PBE+U (U = 6.2 eV on W)", "starting_structure": "a measured one from the Crystallography Open Database", "before_relaxation": {"space_group": "P2/c", "cell": {"a": 4.695, "b": 5.683, "c": 4.937, "beta": 90.93}, "sites": [["Mg", "2e", 0, 0.175, 0.25], ["W", "2f", 0.5, 0.6818, 0.25], ["O", "4g", 0.245, 0.123, 0.599], ["O", "4g", 0.28, 0.394, 0.065]]}}, "values": {"volume_Å3_per_atom": 11.31, "density_g_per_cm3": 6.66, "formation_energy_eV_per_atom": -2.557, "band_gap_eV": 3.61, "least_direct_gap_eV": 3.71, "magnetic_order": "none"}, "measured": ["Measured at an unlisted temperature: a = 4.695 Å, b = 5.683 Å, c = 4.937 Å and β = 90.93° (Zeitschrift für Kristallographie 207, 193, 1993; COD 9013903). The relaxed volume is 3.0% larger. In the measured cell, the relaxed fractional coordinates put every atom within 0.03 Å of its measured place."], "notes_on_the_results": {"notes": ["Relaxed MgWO₄: space group P2/c, 12 atoms in the primitive cell, 11.31 Å³ per atom, 6.66 g/cm³", "Neighbours: Mg has 6 O (4 at 2.09 and 2 at 2.19 Å) [MgO₆ octahedron, angles 78 to 105°]. W has 6 O (2 at 1.81, 2 at 1.92 and 2 at 2.15 Å) [WO₆ octahedron, uneven bonds, angles 74 to 104°]. O1 has 1 W at 1.81 Å and 2 Mg at 2.09 and 2.19 Å. O2 has 2 W at 1.92 and 2.15 Å and 1 Mg at 2.09 Å. The shortest Mg–Mg distance is 3.17 Å, W–W 3.24 Å and Mg–W 3.52 Å.", "Formation energy: −2.557 eV per atom, from hcp Mg (space group P6_3/mmc), W's fitted energy and O₂'s fitted energy.", "Magnetism: no moments survive from a start with parallel spins.", "Occupations of the d shells' natural orbitals, out of 1 for each spin, with U = 6.2 eV on W: W, 0.39 × 2, 0.35, 0.33, 0.31 in both spins.", "Band gap (PBE+U): 3.61 eV, indirect, from a point near k = (0.31, 0, −0.28) to the zone-boundary point k = (0, 0.5, 0). The least direct gap is 3.71 eV, at the zone-boundary point k = (0, 0.5, 0). Here k is in the reciprocal axes of the conventional cell."]}, "run_times": {"this_calculation": ["PBE+U single point, 2 runs (12 atoms): 10 s (72 k-points, spin-polarised) and 13 s (300 k-points) on 4 vCPUs (Intel Xeon).", "PBE+U relaxation (12 atoms, 72 k-points, 7 steps): 22 s on 4 vCPUs (Intel Xeon).", "PBE+U single point with band energies (12 atoms, 300 k-points, bands at 139 k-points): 15 s on 16 vCPUs (Intel Xeon).", "PBE+U single point with band energies, 2 runs (12 atoms, 300 k-points): 11 s (bands at 10 k-points) and 13 s (bands at 40 k-points) on 4 vCPUs (Intel Xeon).", "Together these used 8.6 vCPU-minutes."]}}